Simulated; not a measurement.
{"formula": "YbTaO4", "space_group": "P2/c", "property": "magnetic ground state among collinear orders", "method": {"name": "r²SCAN", "program": "dft", "known_error": "On compounds of Ce, Yb and the actinides in our tests, it told rightly whether a magnet has a net moment or is an antiferromagnet in 29 of 41, and gave moments to 30 of 43 that have no magnetic order."}, "notes": ["The moments are spins alone, and a site's is that within a sphere whose radius is about 0.4 of its atom's shortest bond.", "The values with spin–orbit coupling rest on a further run, with no atom moved and the spins started along c. All the others leave it out.", "r²SCAN binds trivalent Yb too weakly, by about 0.6 eV for each Yb atom beyond its usual error, and divalent YbCl₂ by 0.4, in our tests against measurement. It also puts Yb's filled 4f levels too high, which narrows the gap of a compound of divalent Yb or closes it.", "Beside the open 4f shell of trivalent Ce, Eu or Yb, the gap in r²SCAN usually opens at the 4f levels, and was 4 to 8 times too narrow in our tests on five oxides.", "With spin–orbit coupling a gap in r²SCAN is usually too narrow, so it needn't be nearer the real one than the gap without."], "caution": "Some of these results are doubtful; see the notes after them.", "values": {"magnetic_order": "ferromagnetic", "kind_of_order_is_decided_in_this_method": false, "net_moment_μB_per_formula_unit": 1.0, "magnetisation_T": 0.16, "site_moments_μB": {"Yb": 0.94}, "with_spin_orbit": {"sizes_of_spin_moments_μB": {"Yb": 0.87}, "net_spin_moment_μB_per_formula_unit": 0.92}, "without_it_on_the_same_k_points": {"sizes_of_spin_moments_μB": {"Yb": 0.94}, "net_spin_moment_μB_per_formula_unit": 1.0}, "list_of_orders": [{"order": "spins opposed in none of the Yb–Yb pairs at 3.64 Å, all at 3.88 Å, all at 5.07 Å and all at 5.39 Å", "energy_meV_per_magnetic_atom": -0.2}, {"order": "spins opposed in none of the Yb–Yb pairs at 3.64 Å, none at 3.88 Å, all at 5.07 Å and none at 5.39 Å", "energy_meV_per_magnetic_atom": -0.1}, {"order": "spins opposed in none of the Yb–Yb pairs at 3.64 Å, all at 3.88 Å, none at 5.07 Å and all at 5.39 Å", "energy_meV_per_magnetic_atom": 0.0}, {"order": "spins opposed in half of the Yb–Yb pairs at 3.64 Å, half at 3.88 Å, all at 5.07 Å and all at 5.39 Å", "energy_meV_per_magnetic_atom": 0.0}, {"order": "parallel spins", "energy_meV_per_magnetic_atom": 0}, {"order": "spins opposed in all of the Yb–Yb pairs at 3.64 Å, none at 3.88 Å, none at 5.07 Å and all at 5.39 Å", "energy_meV_per_magnetic_atom": 0.1}]}, "measured": ["Measurements find no magnetic order, down to 0.1 K, by heat capacity, on a powder (Ramanathan et al., Inorganic Chemistry, 2024).", "Measured: saturation moment per atom 0.249 μB (M' monoclinic, powder, isothermal magnetization up to 14 T)."], "structure": {"cell": {"a": 5.073, "b": 5.389, "c": 5.248, "beta": 96.17}, "sites": [["Yb", "2e", 0, 0.2346, 0.25], ["Ta", "2f", 0.5, 0.6994, 0.25], ["O", "4g", 0.2502, 0.0778, 0.5942], ["O", "4g", 0.2656, 0.4379, 0.9923]], "relaxed_in": "r²SCAN", "starting_structure": "a calculated one from the Materials Project"}, "ground_state": {"method": "r²SCAN", "program": "dft", "energy_above_hull_meV_per_atom": 0}, "notes_on_the_results": {"notes": ["By their coarse meshes of k-points, the list's energies can be several meV off.", "The lowest orders that were compared lie within 1 meV per magnetic atom of each other, so in this method the crystal would order only below about 10 K, if at all, unless other pairs of spins couple more strongly.", "The magnetic order is undecided, since the lowest states are too close to rank with confidence. One of them has opposed spins and no net moment, and the values are for another.", "No state is clearly lower than this one, of those found from 13 collinear starts. The list's distances and energies, per Yb, are from rougher runs with fewer k-points, on the structure relaxed from parallel spins. With the full k-points, and relaxed only where that promised a gain, the best other state lies 0.1 meV per Yb lower. That is so slight that parallel spins are shown by convention. The gap depends on the order: in r²SCAN and on the same k-points, another state, with opposed spins and no net moment, has a gap that is 0.11 eV wider. The list leaves out further states, from 0.0 up."]}}